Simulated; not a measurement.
{"formula": "Ca2IrSi", "space_group": "R3m", "property": "optical response and colour of a metal", "method": {"name": "r²SCAN+rVV10", "program": "dft", "known_error": "In our tests on 21 metals, its reflectance near 633 nm missed the measured one by 4 percentage points in the median, but by 19 to 28 in copper, TiN and AuAl₂, and in an earlier test by 38 in VN."}, "notes": ["The spectrum is that of independent particles, without local fields or spin–orbit coupling. The free electrons' damping isn't calculated, but taken as 0.1 eV. The transitions between bands are smeared by 0.1 eV, and their lifetimes, which would smooth peaks and dips, are left out.", "A reflectance is a flat surface's at normal incidence, and the colour is that of its mirror reflection in daylight. They and ε are means over polarisations. The film is free-standing and has that mean ε, and the sunlight is AM1.5G. The sphere is far smaller than the wavelength, and a value for a range is a mean over photon energy. The dip is the lowest clear local minimum from 390 to 750 nm, and its place is only rough.", "Local fields would change ε most for light polarised perpendicular to its layers.", "The lowest plasmon is taken as the first energy at which ε₁ rises through zero with an ε₂ under 2, or under 5 if that zero is sharp. The strongest peak of energy loss can lie far higher. Over 8 eV ε₁ often grazes zero, so the plasmon can be many eV wide, and another zero could have counted. Its energy hasn't been tested against measurement."], "values": {"unscreened_plasma_energy_of_free_electrons_eV": 4.48, "least_unscreened_plasma_energy_over_polarisations_eV": 2.95, "polarisation_of_plasmon_and_onset": "across c", "lowest_plasmon_eV": 8.85, "interband_onset_eV": null, "reflectance_percent": {"450 nm": 45, "550 nm": 56, "633 nm": 43, "650 nm": 45}, "permittivity_at_633_nm": {"ε1": -1.5, "ε2": 8.1}, "dip_in_reflectance": {"wavelength_nm": 720, "reflectance_percent": 39}, "interband_ε2": {"0.5 eV": 47, "0.75 eV": 23, "1 eV": 10, "1.25 eV": 6.3, "1.5 eV": 5.2, "2 eV": 8.1, "3 eV": 5.3, "5 eV": 3.2}, "plasmonic_quality_−ε1/ε2_at_633_nm": 0.18, "colour_CIELAB": {"L*": 76, "a*": -13, "b*": 5, "C*": 14}, "sunlight_absorbed_by_an_opaque_piece_percent": 43, "daylight_through_a_10_nm_film_percent": 42, "width_of_hyperbolic_range_eV": 0.0, "absorption_of_a_small_sphere_in_water_um2_per_um3": {"400 to 700 nm": 30, "700 to 1350 nm": 13}, "mean_interband_ε2_from_800_to_2500_nm": 16}, "structure": {"cell": {"a": 4.072, "c": 22.945}, "sites": [["Ca", "3a", 0, 0, 0], ["Ca", "3a", 0, 0, 0.1734], ["Ir", "3a", 0, 0, 0.4198], ["Si", "3a", 0, 0, 0.7534]], "relaxed_in": "r²SCAN+rVV10", "starting_structure": "a calculated one from the Alexandria database"}, "ground_state": {"method": "r²SCAN+rVV10", "program": "dft", "energy_above_hull_meV_per_atom": 61, "magnetic_order": "none"}, "notes_on_the_results": {"notes": ["The free electrons' plasma energy is 4.48 eV (5.1 across c and 3.0 along c). The plasmon is given for light polarised across c, where the crystal conducts best. That polarisation's ε₁ first rises through zero at 4.63 eV, but with an ε₂ of 2.8 that is too damped to count as a plasmon. With such a loss a zero counts only if its width is under a fifth of its energy, and this one's width is 3.12 eV. The lowest zero that is sharp, or has little loss, is the plasmon at 8.85 eV.", "Up to 8 eV, the mean ε₂ of the transitions between bands has local peaks of 13 at 2.1 eV and 4.1 at 5.8 eV. For light polarised across c, the ε₂ of the transitions between bands is already over 1 at 0.3 eV, the lowest energy that is looked at, so no onset is given. A clear window, in which it stays under 1 just above the plasmon, is looked for only where the plasmon lies under 5 eV.", "At 633 nm, by axis, ε is −4.0 + 9.7i across c and 3.6 + 5.0i along c. Depending on the polarisation, it reflects 52% across c and 24% along c, a contrast of 29 points by the unrounded values.", "Between 0.5 and 5 eV, a small sphere of it in water absorbs with its most prominent peak at 3.67 eV, where its cross-section for each volume is 76 μm² per μm³ and ε is −2.1 + 3.4i for the polarisation that absorbs most. The sphere's plasmon needs ε₁ near −3.5 and a small ε₂.", "From 1.45 eV to 4.63 eV, ε₁ is negative for one polarisation and positive for another, and that is the widest of several such stretches. But to count as hyperbolic it has to be larger in size than ε₂ in both, and no such range is 0.05 eV wide. Within that stretch it comes nearest at 2.32 eV, where ε is −11 + 6.9i across c and 4.3 + 5.5i along c."]}, "run_times": {"this_property": ["r²SCAN+rVV10 single point with independent-particle optics (4 atoms, 578 k-points, 46 empty bands, k·p interpolation between the k-points): 34 min on 4 vCPUs (AMD EPYC)."]}}